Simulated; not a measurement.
{"formula": "SrAgAuZn2", "space_group": "Imm2", "property": "orbital make-up of the electronic states", "method": {"name": "r²SCAN, with Löwdin's projections of the states", "program": "our DFT code", "known_error": "In our tests on 61 crystals, our DFT code and VASP agreed within 0.05 eV on a centre and 1 point on a share nine times in ten, but another choice of orbitals often changes a share by 10 to 60% of itself, and typically moves a centre by 0.1 eV, or by 0.3 for an early metal's d and 0.7 for a metal's p."}, "notes": ["Our DFT code projects the states on free atoms' orbitals, made orthogonal by Löwdin's method, and our own script averages over energy, so counts and shares are approximate.", "A shell's centre is the mean energy of the middle 80% of its filled states, over all its element's atoms, and its marks are the means around their 10% and 90% points. Its count includes its share of the bonds, so a formally empty shell has one too.", "In our tests against measurement (in arXiv:1505.05245 and arXiv:2007.11150), r²SCAN put the d states of Zn and Cd 1.6 to 3.2 eV too high.", "Energies are from the Fermi level, and states are counted down to −12 eV, or −17 for Zn 3d. A shell may have gaps between its marks, so its centre is a mean and needn't be a level. Weight in a distant band can pull a mark far out, and the centre too.", "Densities of states are of both spins, and are converged to about 5%, except beside narrow peaks and in dips. Those at the Fermi level are averaged over about 0.1 eV, so beside a steep edge they take in its tail.", "The empty d shell of Sr is projected on for the shares, and not for the counts.", "The d shell of Sr is wide enough to take in part of the neighbours' states, so its weight at the Fermi level can be too high.", "These states are calculated without spin–orbit coupling, which would split Au 5d."], "caution": "Some of these results are doubtful; see the notes after them.", "structure": {"cell": {"a": 4.278, "b": 4.381, "c": 11.424}, "sites": [["Sr", "2a", 0, 0, 0], ["Ag", "2b", 0, 0.5, 0.2468], ["Au", "2a", 0, 0, 0.3973], ["Zn", "2a", 0, 0, 0.6217], ["Zn", "2b", 0, 0.5, 0.7513]], "relaxed_in": "r²SCAN", "starting_structure": "a calculated one from the Alexandria database"}, "values": {"filled_shells": {"Ag 4d": {"electrons_per_atom": 9.9, "centre_eV": -4.99, "lower_mark_eV": -6.0, "upper_mark_eV": -3.8}, "Au 5d": {"electrons_per_atom": 9.8, "centre_eV": -4.74, "lower_mark_eV": -5.9, "upper_mark_eV": -3.8}, "Zn 3d": {"electrons_per_atom": 10.0, "centre_eV": -7.47, "lower_mark_eV": -7.7, "upper_mark_eV": -6.9}}, "states_at_the_fermi_level_per_eV_per_atom": 0.35, "mean_states_per_eV_per_atom_in_ranges_from_the_fermi_level": {"−1.5 to 0 eV": 0.32, "−0.3 to 0 eV": 0.37, "0 to 0.3 eV": 0.36, "0 to 1.5 eV": 0.45}, "shares_at_the_fermi_level_percent": {"Sr 4d": 28, "Au 5d": 2, "Ag 4d": 2, "Zn 3d": 1, "the rest": 67}, "states_at_the_fermi_level_per_eV_per_atom_of_its_element": {"Sr 4d": 0.49, "Ag 4d": 0.034, "Au 5d": 0.043, "Zn 3d": 0.005}}, "ground_state": {"method": "r²SCAN", "program": "our DFT code", "energy_above_hull_meV_per_atom": 48, "magnetic_order": "none"}, "notes_on_the_results": {"notes": ["Within 1.5 eV of the Fermi level the density of states, per eV and atom and averaged over about 0.1 eV, is highest (0.51) at +0.45 eV. Within 1.5 eV of the Fermi level it is lowest (0.18) at −1.35 eV.", "The rest of the states lies in shells that aren't named, such as most elements' outer s, or in no orbital, as between the atoms. At the Fermi level it is so large that the named shells are a poor description. Most metals' empty p shells aren't projected on, so their neighbours' counts and shares take in part of that weight."]}, "run_times": {"this_property": ["Our DFT code, r²SCAN single point with density of states, 2 runs (5 atoms, 9×9×9 k-mesh, 16×16×16 k-mesh for the density of states): 27 to 30 s each on 16 vCPUs (AMD EPYC).", "Of these, the runs added for the analysis of the shells (methods run: r²SCAN) used 7.2 vCPU-minutes.", "Of these, the runs added for the analysis of the Fermi level (methods run: r²SCAN) used 8.0 vCPU-minutes.", "A calculation may also rest on runs that weren't added for it."]}}